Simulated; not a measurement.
{"formula": "BaMnO2Br", "space_group": "Cmcm", "property": "phonon spectrum", "method": {"name": "harmonic phonons by finite displacements in r²SCAN+U", "program": "The DFT code for the forces and phonopy 4.13 for the interpolation, with our own scripts for the force constants and sums", "known_error": "In our tests of r²SCAN on magnetic insulators, mostly with a U, the highest optical frequency at Γ, without any longitudinal shift, was typically 1% from the measured one and at worst 35% (17 crystals), and the entropy, which lacks the spins' part, up to 22% too low (4)."}, "notes": ["The force constants are from frozen waves at 6 distinct wavevectors, on a superlattice that is at least 11 Å across.", "The LO–TO splitting is from Born charges and ε∞ found by perturbation theory with PBEsol+U, on the crystal as relaxed in PBEsol+U, with a U of 3.9 eV on Mn, so the longitudinal modes and the highest frequency are less sure than the rest.", "The optical frequencies at Γ are without the shift of the longitudinal modes.", "The sums over the modes are given whether or not the crystal survives to each temperature, and leave out anharmonicity, thermal expansion and the spins' part.", "An instability between the calculated wavevectors could be missed, as could a weak one to a uniform strain.", "The Debye temperature is that of a Debye spectrum with the same mean frequency, and can lie far from the usual one, which rests on the sound waves.", "The dispersion's lines are in the reciprocal axes of the conventional cell, and run from Γ up to the wave that doubles the primitive cell. A point with * is interpolated, which is least sure for the lowest branches, and can make a real mode imaginary. At ζ = 0 the longitudinal modes have their shift for that direction.", "Wavevectors q are in the reciprocal axes of the conventional cell. After ≡ comes the shortest equivalent one.", "The remaining notes are on the crystal's structure and ground state.", "In our tests on oxides, the gap in r²SCAN with a U missed measured ones by 0.5 eV on average, and was about as often too wide as too narrow.", "r²SCAN+U can choose the wrong magnetic order, or give one to a crystal that really has none."], "values": {"has_imaginary_modes": false, "highest_frequency_cm-1": 684, "optical_frequencies_at_gamma_cm-1": [65, 76, 79, 87, 88, 88, 100, 106, 110, 121, 122, 143, 170, 198, 213, 216, 271, 327, 363, 467, 482, 525, 548, 594, 625, 628, 637], "highest_longitudinal_frequency_at_gamma_cm-1": 680, "frequencies_at_zone_boundary_cm-1": {"q = (1, 0, 0) ≡ (0, 1, 0)": [28, 32, 55, 59, 63, 79, 82, 83, 98, 104, 104, 110, 120, 139, 146, 169, 199, 212, 216, 271, 363, 381, 467, 482, 525, 548, 594, 628, 628, 637], "q = (1, 0, 1/2) ≡ (0, 1, 1/2)": [38, 38, 70, 70, 86, 86, 90, 90, 104, 104, 107, 107, 114, 114, 180, 180, 215, 215, 273, 273, 301, 301, 518, 518, 554, 554, 591, 591, 663, 663], "q = (1/2, 1/2, 0)": [54, 55, 58, 58, 68, 69, 86, 87, 94, 97, 100, 106, 126, 132, 154, 169, 210, 219, 235, 282, 318, 360, 479, 483, 524, 557, 583, 623, 629, 680], "q = (0, 0, 1/2)": [63, 63, 71, 71, 73, 73, 87, 87, 102, 102, 108, 108, 116, 116, 180, 180, 215, 215, 269, 269, 295, 295, 518, 518, 554, 554, 591, 591, 674, 674], "q = (1/2, 1/2, 1/2)": [66, 66, 70, 70, 72, 72, 79, 79, 97, 97, 107, 107, 131, 131, 187, 187, 226, 226, 270, 270, 284, 284, 520, 520, 573, 573, 584, 584, 644, 644]}, "dispersion_cm-1": {"(ζ, 0, 0)": {"ζ = 0": [0, 0, 0, 65, 76, 79, 87, 88, 94, 100, 106, 110, 121, 122, 143, 198, 213, 213, 216, 271, 327, 363, 467, 482, 525, 548, 594, 625, 637, 680], "ζ = 1/2*": [53, 53, 58, 60, 70, 73, 79, 89, 94, 95, 101, 107, 128, 131, 154, 170, 210, 219, 234, 282, 318, 360, 479, 483, 524, 557, 583, 623, 629, 681], "ζ = 1": [28, 32, 55, 59, 63, 79, 82, 83, 98, 104, 104, 110, 120, 139, 146, 169, 199, 212, 216, 271, 363, 381, 467, 482, 525, 548, 594, 628, 628, 637]}, "(0, ζ, 0)": {"ζ = 0": [0, 0, 0, 65, 76, 79, 87, 88, 100, 106, 110, 111, 121, 133, 143, 170, 198, 213, 216, 271, 363, 378, 467, 482, 525, 548, 594, 625, 628, 639], "ζ = 1/2*": [20, 21, 35, 59, 73, 80, 81, 98, 99, 100, 105, 110, 122, 137, 144, 169, 198, 213, 216, 271, 363, 380, 467, 482, 525, 548, 594, 627, 628, 638], "ζ = 1": [28, 32, 55, 59, 63, 79, 82, 83, 98, 104, 104, 110, 120, 139, 146, 169, 199, 212, 216, 271, 363, 381, 467, 482, 525, 548, 594, 628, 628, 637]}, "(0, 0, ζ)": {"ζ = 0": [0, 0, 0, 65, 76, 79, 87, 88, 88, 106, 110, 116, 121, 122, 143, 170, 198, 213, 219, 271, 327, 363, 467, 482, 548, 594, 625, 628, 637, 652], "ζ = 1/4*": [28, 37, 53, 78, 79, 84, 91, 92, 101, 103, 109, 112, 119, 121, 168, 168, 196, 213, 245, 248, 314, 346, 493, 494, 540, 582, 607, 614, 659, 663], "ζ = 1/2": [63, 63, 71, 71, 73, 73, 87, 87, 102, 102, 108, 108, 116, 116, 180, 180, 215, 215, 269, 269, 295, 295, 518, 518, 554, 554, 591, 591, 674, 674]}}, "density_of_states": {"bin_width_cm-1": 40, "percent_of_modes": [2, 17, 22, 7, 5, 9, 4, 3, 3, 1, 0, 1, 5, 5, 6, 5, 5, 0]}, "mean_frequency_cm-1": 258, "mean_frequency_by_element_cm-1": {"Ba": 97, "Mn": 271, "O": 420, "Br": 84}, "debye_temperature_of_the_mean_frequency_K": 496, "widest_gap_cm-1": 86, "branch_groups": [{"branches": 22, "range_cm-1": [0, 381], "kinetic_energy_percent": {"Br": 27, "Ba": 27, "O": 24, "Mn": 22}}, {"branches": 8, "range_cm-1": [467, 684], "kinetic_energy_percent": {"O": 84, "Mn": 16}}], "zero_point_energy_meV_per_atom": 48.0, "vibrational_free_energy_meV_per_atom": {"50 K": 47, "100 K": 43, "200 K": 25, "298 K": -2, "600 K": -124, "1000 K": -343}, "vibrational_entropy_J_per_K_mol_atoms": {"50 K": 4.4, "100 K": 11.6, "200 K": 22.5, "298 K": 30.4, "600 K": 46.2, "1000 K": 58.5}, "isochoric_heat_capacity_J_per_K_mol_atoms": {"50 K": 7.6, "100 K": 13.1, "200 K": 18.3, "298 K": 21.0, "600 K": 23.7, "1000 K": 24.5}, "isochoric_specific_heat_at_298_K_J_per_g_K": 0.345, "mean_on_site_force_constant_N_per_m": {"Ba": 91, "Mn": 350, "O": 198, "Br": 36}, "rms_displacement_along_one_axis_at_298_K_Å": {"Ba": 0.104, "Mn": 0.103, "O": 0.109, "Br": 0.132}, "rms_displacement_along_one_axis_at_0_K_Å": {"Ba": 0.039, "Mn": 0.044, "O": 0.06, "Br": 0.052}, "rms_displacement_by_axis_at_298_K_Å": {"Ba": {"a": 0.092, "b": 0.116, "c": 0.102}, "Mn": {"a": 0.079, "b": 0.141, "c": 0.074}, "O": {"a": 0.085, "b": 0.148, "c": 0.083}, "Br": {"a": 0.122, "b": 0.14, "c": 0.132}}}, "structure": {"cell": {"a": 6.019, "b": 13.29, "c": 5.529}, "sites": [["Ba", "4c", 0, 0.1175, 0.25], ["Mn", "4c", 0, 0.4948, 0.25], ["O", "8e", 0.286, 0, 0], ["Br", "4c", 0, 0.7359, 0.25]], "relaxed_in": "r²SCAN+U (U = 1.7 eV on Mn)", "starting_structure": "a calculated one from the Alexandria database"}, "ground_state": {"method": "r²SCAN+U", "program": "dft", "energy_above_hull_meV_per_atom": 0, "magnetic_order": "antiferromagnetic"}, "notes_on_the_results": {"notes": ["The zone's boundary is listed only where a wave doubles the cell. The softest mode there has 40% of its kinetic energy on Ba, 32% on Mn and 19% on O, and moves the atoms mostly along c.", "The forces are those of its calculated antiferromagnetic order at 0 K."]}, "run_times": {"this_property": ["r²SCAN+U single point (10 atoms, 96 k-points, spin-polarised): 71 s on 4 vCPUs (Intel Xeon).", "r²SCAN+U single point, 42 runs (spin-polarised): from 12 s (10 atoms, 96 k-points) to 66 s (20 atoms, 48 k-points) on 16 vCPUs, summing to 22 min.", "PBEsol+U single point, 5 runs (10 atoms, spin-polarised): from 10 s (36 k-points, light settings) to 33 s (200 k-points) on 4 vCPUs (Intel Xeon), summing to 98 s.", "PBEsol+U search for the lowest filling of the orbitals, 2 runs (10 atoms, 3×3×3 k-mesh, spin-polarised, light settings): 13 to 16 s each on 4 vCPUs (Intel Xeon).", "PBEsol+U relaxation (10 atoms, 48 k-points, spin-polarised, 6 steps): 49 s on 4 vCPUs (Intel Xeon).", "PBEsol+U single point with band energies (10 atoms, 200 k-points, bands at 59 k-points, spin-polarised): 29 s on 16 vCPUs (Intel Xeon).", "PBEsol+U single point with band energies, 2 runs (10 atoms, 200 k-points, spin-polarised): 53 s (bands at 17 k-points) and 53 s (bands at 22 k-points) on 4 vCPUs (Intel Xeon).", "PBEsol+U DFPT permittivity and Born charges with their ground state (10 atoms, 48 k-points, further k-points of its own for the field's response, spin-polarised): 22 s on 16 vCPUs (Intel Xeon).", "phonopy, phonon spectrum and thermal properties from given force constants (10 atoms): 3 s on 4 vCPUs (AMD EPYC).", "phonopy, phonon density of states from given force constants (10 atoms): 2 s on 4 vCPUs (AMD EPYC).", "phonopy, phonon dispersion from given force constants (10 atoms): 2 s on 4 vCPUs (AMD EPYC).", "Together these used 6.6 vCPU-hours."]}}